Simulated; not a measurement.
{"formula": "CoP2", "space_group": "P2_1/c", "property": "surface energy and band edges", "of": {"face": "(0 0 1)", "termination": "P, with P at 0.25 Å and Co at 0.41 Å beneath it as cut"}, "method": {"name": "r²SCAN on a slab, with HSE06 for the band edges that are marked so", "program": "dft", "known_error": "In our tests on ten faces, ionisation energies were on average 0.4 eV off in HSE06 and 0.8 in r²SCAN, and up to 1.1 and 1.7 too low (MgO), and seven faces' affinities 0.3 and 0.4 eV off on average, and up to 0.9 and 1.2; the surface energy is untested."}, "notes": ["The slab has no spin, so any moment that Co would take up at the face is left out.", "The band edges given are the crystal's own.", "The surface stress is rough: in our test on one face of a metal, it went from 0.8 to 1.9 N/m with the mesh and the thickness.", "The cut breaks 13.1 Co–P (2.19 to 2.28 Å) and 3.3 Co–Co (2.65 Å) bonds per nm², for the two new faces together.", "The slab is bare and stoichiometric. A learned potential (PET-OMat) chose its cut and starting positions, from which r²SCAN relaxed it, with its middle held. A reconstruction may have been missed."], "caution": "Some of these results are doubtful; see the notes after them.", "structure": {"cell": {"a": 5.519, "b": 5.523, "c": 5.586, "beta": 114.34}, "sites": [["Co", "4e", 0.2279, 0.0019, 0.2123], ["P", "4e", 0.1607, 0.1279, 0.8187], ["P", "4e", 0.3424, 0.6262, 0.1327]], "relaxed_in": "r²SCAN", "starting_structure": "a measured one from the Crystallography Open Database", "slab": {"atoms": 36, "thickness_A": 15.3, "surface_cell": {"a": 5.52, "b": 5.52, "gamma": 90.0}}}, "values": {"surface_energy_J_per_m2": 1.38, "ionisation_energy_eV": 5.38, "electron_affinity_eV": 4.82, "ionisation_energy_hse06_eV": 5.58, "electron_affinity_hse06_eV": 4.82, "work_function_eV": 5.18, "gap_at_face_eV": 0.0, "tensile_surface_stress_averaged_over_directions_N_per_m": -1.1, "outer_atoms_move_out_from_slab_middle_A": {"P": -0.33}}, "ground_state": {"method": "r²SCAN", "program": "dft", "energy_above_hull_meV_per_atom": 0, "magnetic_order": "none"}, "notes_on_the_results": {"notes": ["The face has states of its own at the Fermi level. Moments or a larger reconstruction could open a gap and lower the energy.", "The band edges in HSE06 rest on its gap for the crystal, of 0.77 eV. If this gap lies between the filled and the empty d levels of Co, HSE06 may overstate it, since in pyrite it sets such levels over 1 eV farther apart than GW does (Zhang and Jiang, 2021, Front. Chem. 9, 747972).", "HSE06 was run on a mesh that is coarse for a slab with no gap, so its band edges are less sure.", "The remaining notes are on the crystal's structure and ground state.", "Learned potentials relaxed some other structures of this formula and put them higher, and DFT didn't calculate them, so one may still be lower.", "At its size, the gap in r²SCAN is typically 20 to 40% too narrow, by our tests, and can be under half the real one."]}, "run_times": {"this_property": ["The learned potential PET-OMat, first guess at the structure, which DFT may not use (12 atoms): 7 s on 4 vCPUs (AMD EPYC).", "The learned potential PET-OMat, screening and relaxations of candidate slabs, 3 runs (at most 128 atoms): from 49 s (1 face) to 5.2 min (14 faces) on 16 vCPUs (AMD EPYC), summing to 6.8 min.", "r²SCAN relaxation in a fixed cell, 10 runs (cell with vacuum): from 18 s (24 atoms, 16 k-points, 8 steps) to 59 s (36 atoms, 49 k-points, 6 steps) on 16 vCPUs (AMD EPYC), summing to 4.8 min.", "r²SCAN single point, 11 runs: from 13 s (36 atoms, 16 k-points, cell with vacuum) to 60 s (48 atoms, 100 k-points, cell with vacuum) on 16 vCPUs (AMD EPYC), summing to 5.5 min.", "r²SCAN single point, 5 runs: from 15 s (12 atoms, 252 k-points) to 42 s (24 atoms, 16 k-points, cell with vacuum) on 4 vCPUs (AMD EPYC), summing to 2.1 min.", "r²SCAN single point with band energies, 2 runs (36 k-points, cell with vacuum): 47 s (48 atoms, bands at 28 k-points) and 61 s (36 atoms, bands at 38 k-points) on 16 vCPUs (AMD EPYC).", "r²SCAN single point with band energies, 2 runs (12 atoms, bands at 1 k-point): 10 s (90 k-points) and 21 s (144 k-points) on 4 vCPUs (AMD EPYC).", "HSE06 single point with band energies (12 atoms, 90 k-points, bands at 9 k-points): 32 s on 16 vCPUs (AMD EPYC).", "HSE06 single point, 4 runs (cell with vacuum): from 3.2 min (24 atoms, 9 k-points) to 34 min (36 atoms, 16 k-points) on 16 vCPUs (AMD EPYC), summing to 52 min.", "Together these used 19 vCPU-hours.", "These runs were for 4 cuts of its faces together."]}}